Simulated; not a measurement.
{"material": "SnS₂ on GaS", "family": "stacked monolayers of unlike semiconductors", "design": {"first": "GaS", "second": "SnS2"}, "what": "The band offsets of one monolayer on another. The barrier for an electron is the second sheet's conduction edge less the first's, and for a hole the first's valence edge less the second's. Where a sheet's two faces are of different elements, the one named last faces the other sheet. A polar sheet's free structure may be given either way up. No sheet's stability was tested. Structures are Cartesian, in Å.", "method": "Each free sheet is relaxed in r²SCAN+rVV10 within its structure type, after a rough relaxation in PBEsol. Its band edges against the vacuum are HSE06's, with r²SCAN's shift by spin–orbit coupling. A slightly strained common cell, relaxed in r²SCAN+rVV10, adds the dipole that joining makes. It stands for a twisted or incommensurate stack, on which the spacing and binding depend. The sheets' mixing of states and screening of each other are left out, as are excitons, and an alloy is one ordered cell. All is in VASP, without spin polarisation.", "check_against_measurements": {"summary": "No barrier for electrons was scored against a measurement in this family. Five between dichalcogenides of Mo, W or Pt were missed by 0.07 eV on average (Baranowski 2017, Li 2021, Catanzaro 2023, Zhao 2024, Zhang 2025). The one that was found for another sheet, from MoS₂ into BN, is converted from two measurements for holes that disagree (Xing 2020, Huberich 2026), and the calculation is 1.3 eV under their mean. The barrier for holes failed its check, mostly through doubtful measurements that it missed by up to 2.8 eV, as from WSe₂ into SnS₂ (Zribi 2019). It was 0.4 to 0.5 eV too small into BN from three dichalcogenides (Ulstrup 2019, Sushko 2020, Magorrian 2022), and 0.4 too large from MoSe₂ into PbI₂ (Xiao 2020). From WS₂ into GaS it is 0.97 eV, against 0.58 for stoichiometric GaS and 0.92 for a sulphur-poor film (Lu 2021). The least change below is a guess from those misses. No binding energy was checked.", "properties": {"barrier for electrons": {"bar": "unchecked", "least_change_taken_as_resolved": "0.6 eV"}}, "failed": {"barrier for holes": "an error in a change of 1.12 eV, against a bar of 0.35 and 1.07 for predicting no change, mostly through three doubtful measurements among nine"}}, "caution": "Some of these results are doubtful; see the notes after them.", "first": {"name": "GaS", "formula": "GaS", "structure_type": "like GaSe, with pairs of bonded cations", "edges_against_the_facing_vacuum_eV": {"r2SCAN": {"valence": -6.477, "conduction": -3.628}, "HSE06": {"valence": -6.811, "conduction": -3.51}, "HSE06_with_spin_orbit_shift": {"valence": -6.807, "conduction": -3.509}}, "edges_in_this_cell's_zone": ["0.34 Å⁻¹ from Γ", "M"], "gap_eV": 3.297, "least_direct_gap_eV": 3.82, "vacuum_rise_from_far_to_facing_side_eV": 0.0, "before_relaxing": {"symbols": ["S", "Ga", "Ga", "S"], "cell": [[3.4958, 0.0, 0.0], [-1.7479, 3.027452, 0.0], [0.0, 0.0, 18.517846]], "positions": [[0.0, 2.018301, 7.0], [0.0, 0.0, 8.038923], [0.0, 0.0, 10.478923], [0.0, 2.018301, 11.517846]]}, "relaxed": {"symbols": ["S", "Ga", "Ga", "S"], "cell": [[3.574396, 0.0, 0.0], [-1.787198, 3.095518, 0.0], [0.0, 0.0, 18.595889]], "positions": [[-0.0, 2.063679, 7.0], [-0.0, 0.0, 8.078039], [-0.0, 0.0, 10.51785], [-0.0, 2.063679, 11.595889]]}}, "second": {"name": "SnS2", "formula": "SnS2", "structure_type": "octahedra, like CdI₂", "edges_against_the_facing_vacuum_eV": {"r2SCAN": {"valence": -7.094, "conduction": -5.125}, "HSE06": {"valence": -7.396, "conduction": -4.936}, "HSE06_with_spin_orbit_shift": {"valence": -7.391, "conduction": -4.934}}, "edges_in_this_cell's_zone": ["0.28 Å⁻¹ from Γ", "M"], "gap_eV": 2.457, "least_direct_gap_eV": 2.74, "vacuum_rise_from_far_to_facing_side_eV": 0.0, "before_relaxing": {"symbols": ["S", "Sn", "S"], "cell": [[3.4892, 0.0, 0.0], [-1.7446, 3.021736, 0.0], [0.0, 0.0, 16.753491]], "positions": [[-0.0, 2.014491, 7.0], [0.0, 0.0, 8.376745], [1.7446, 1.007245, 9.753491]]}, "relaxed": {"symbols": ["S", "Sn", "S"], "cell": [[3.656027, 0.0, 0.0], [-1.828014, 3.166213, 0.0], [0.0, 0.0, 16.933342]], "positions": [[-0.0, 2.110808, 7.0], [-0.0, 0.0, 8.466671], [1.828014, 1.055404, 9.933342]]}}, "alignment": "type II, with electrons in SnS₂ and holes in GaS, 1.89 eV apart", "barriers_from_first_into_second_eV": {"electron": -1.409, "hole": 0.569}, "stack": {"principal_strains": [[0.0115, 0.0115], [-0.0111, -0.0111]], "spacing_A": 3.492, "rigid_binding_meV_per_A2": 12.44, "rise_of_second_sheet_by_the_dipole_eV": 0.015, "before_relaxing": {"symbols": ["S", "Ga", "Ga", "S", "S", "Ga", "Ga", "S", "S", "Ga", "Ga", "S", "S", "Ga", "Ga", "S", "S", "Ga", "Ga", "S", "S", "Ga", "Ga", "S", "S", "Ga", "Ga", "S", "S", "Sn", "S", "S", "Sn", "S", "S", "Sn", "S", "S", "Sn", "S", "S", "Sn", "S", "S", "Sn", "S", "S", "Sn", "S"], "cell": [[9.565561, 0.0, 0.0], [-4.782779, 8.284019, 0.0], [0.0, 0.0, 24.931231]], "positions": [[4.099526, 0.788954, 7.0], [6.149289, 1.183431, 8.078039], [6.149289, 1.183431, 10.51785], [4.099526, 0.788954, 11.595889], [3.416272, 4.339248, 7.0], [5.466035, 4.733725, 8.078039], [5.466035, 4.733725, 10.51785], [3.416272, 4.339248, 11.595889], [0.683254, 1.972385, 7.0], [2.733018, 2.366863, 8.078039], [2.733018, 2.366863, 10.51785], [0.683254, 1.972385, 11.595889], [2.733018, 7.889542, 7.0], [0.0, 0.0, 8.078039], [0.0, 0.0, 10.51785], [2.733018, 7.889542, 11.595889], [0.0, 5.522679, 7.0], [2.049764, 5.917156, 8.078039], [2.049764, 5.917156, 10.51785], [0.0, 5.522679, 11.595889], [6.832543, 3.155817, 7.0], [-0.683254, 3.550294, 8.078039], [-0.683254, 3.550294, 10.51785], [6.832543, 3.155817, 11.595889], [-3.416271, 6.706111, 7.0], [-1.366508, 7.100588, 8.078039], [-1.366508, 7.100588, 10.51785], [-3.416271, 6.706111, 11.595889], [5.776035, 0.958955, 17.931231], [7.142544, 2.536863, 16.46456], [5.09278, 2.93134, 14.997889], [3.043018, 3.325817, 17.931231], [4.409527, 4.903725, 16.46456], [2.359763, 5.298203, 14.997889], [-2.423016, 8.059543, 17.931231], [3.726272, 1.353431, 16.46456], [1.676509, 1.747909, 14.997889], [0.310001, 5.69268, 17.931231], [1.67651, 7.270588, 16.46456], [-0.373254, 7.665065, 14.997889], [-0.373254, 2.142386, 17.931231], [0.993255, 3.720294, 16.46456], [-1.056508, 4.114772, 14.997889], [3.726273, 6.876111, 17.931231], [0.31, 0.17, 16.46456], [7.825797, 0.564478, 14.997889], [6.45929, 4.509249, 17.931231], [-1.739762, 6.087156, 16.46456], [5.776035, 6.481634, 14.997889]]}, "relaxed": {"symbols": ["S", "Ga", "Ga", "S", "S", "Ga", "Ga", "S", "S", "Ga", "Ga", "S", "S", "Ga", "Ga", "S", "S", "Ga", "Ga", "S", "S", "Ga", "Ga", "S", "S", "Ga", "Ga", "S", "S", "Sn", "S", "S", "Sn", "S", "S", "Sn", "S", "S", "Sn", "S", "S", "Sn", "S", "S", "Sn", "S", "S", "Sn", "S"], "cell": [[9.565561, 0.0, 0.0], [-4.782779, 8.284019, 0.0], [0.0, 0.0, 25.02542]], "positions": [[4.097759, 0.789684, 7.000235], [6.147388, 1.181776, 8.061627], [6.147303, 1.182535, 10.50884], [4.097304, 0.792609, 11.572061], [3.417543, 4.340545, 7.0], [5.468398, 4.732275, 8.061432], [5.468347, 4.730732, 10.507083], [3.418933, 4.338131, 11.571481], [0.682043, 1.973725, 7.002813], [2.732154, 2.369737, 8.061645], [2.73251, 2.369455, 10.507786], [0.676916, 1.97521, 11.563351], [2.732061, 7.887884, 7.002802], [-0.000572, 9.9e-05, 8.061522], [-0.001469, 0.000682, 10.506275], [2.730861, 7.882132, 11.563627], [1.7e-05, 5.5227, 7.002945], [2.05007, 5.912381, 8.062537], [2.049774, 5.910516, 10.506171], [0.001341, 5.523667, 11.571868], [6.833205, 3.153876, 7.000112], [-0.687292, 3.552619, 8.062637], [-0.689071, 3.553922, 10.506638], [6.833842, 3.154983, 11.574026], [-3.414559, 6.706287, 7.0035], [-1.362079, 7.103545, 8.062321], [-1.359172, 7.104786, 10.505623], [-3.411101, 6.708433, 11.555264], [5.776456, 0.959373, 18.023446], [7.141972, 2.538353, 16.541155], [5.090628, 2.931184, 15.055515], [3.043378, 3.326834, 18.024011], [4.409319, 4.902663, 16.543674], [2.357636, 5.302195, 15.057599], [-2.422284, 8.05806, 18.024553], [3.726255, 1.35308, 16.541802], [1.682988, 1.745971, 15.061229], [0.30978, 5.691841, 18.023913], [1.675932, 7.270231, 16.542254], [-0.372777, 7.663696, 15.056651], [-0.371084, 2.143379, 18.024553], [0.993637, 3.720994, 16.54191], [-1.056756, 4.110704, 15.054351], [3.723757, 6.875168, 18.02542], [0.308921, 0.17062, 16.546119], [7.828536, 0.569782, 15.06201], [6.460037, 4.507315, 18.024464], [-1.738585, 6.086787, 16.542092], [5.770986, 6.480624, 15.067932]]}}, "notes_on_the_results": {"warnings": ["One barrier is too near zero for this method to settle the type of alignment."]}, "run_times": ["r²SCAN+rVV10 relaxation of a free sheet in VASP, on 9×9 k-points, 2 runs (3 to 4 atoms): 256 to 364 s each on 16 vCPUs (AMD EPYC).", "r²SCAN and HSE06 bands of a free sheet in VASP, on 18×18 k-points, 2 runs (3 to 4 atoms): 174 to 616 s each on 16 vCPUs (AMD EPYC, Intel Xeon).", "r²SCAN bands of a free sheet with spin–orbit coupling in VASP, on 36×36 k-points, 2 runs (3 to 4 atoms): 240 to 1,015 s each on 16 vCPUs (AMD EPYC, Intel Xeon).", "r²SCAN+rVV10 search for the stack's spacing in VASP, on 3×3 k-points (49 atoms): 1,817 s on 16 vCPUs (Intel Xeon).", "r²SCAN+rVV10 relaxation of the stack in VASP, on 3×3 k-points (49 atoms): 2,007 s on 16 vCPUs (Intel Xeon).", "r²SCAN+rVV10 energy and dipole of the stack in VASP, on 3×3 k-points (49 atoms): 978 s on 16 vCPUs (AMD EPYC).", "r²SCAN+rVV10 energy and dipole of the stack's lower sheet in VASP, on 3×3 k-points (28 atoms): 440 s on 16 vCPUs (AMD EPYC).", "r²SCAN+rVV10 energy and dipole of the stack's upper sheet in VASP, on 3×3 k-points (21 atoms): 293 s on 16 vCPUs (AMD EPYC)."]}